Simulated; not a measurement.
{"material": "amorphous Hf₀.₇B₀.₃O₁.₈₅ on GaN", "family": "amorphous insulators on GaN and silicon carbide", "design": {"channel": "GaN", "host": "Hf", "guest": "B", "share": 0.3, "nitrogen": 0}, "what": "one periodic stack of amorphous Hf₀.₇B₀.₃O₁.₈₅ and GaN(0001), with two interfaces", "formula": "Ga120Hf28B12H18N120O83", "method": "Quenched from the melt with the learned potential PET-MAD, and partly relaxed in r²SCAN with the channel's inner planes held. The barriers use this stack's line-up, HSE06 edges for the channel, and dielectric-dependent PBE0 edges for the vibrating glass. The channel is two mirrored halves, whose backs are capped with hydrogen and face each other across a gap.", "check_against_measurements": {"summary": "Barriers for holes were compared with 18 photoemission values from three groups, mostly of simple oxides on GaN. A change of insulator within one group's values was 0.63 eV off, against 1.03 eV for predicting no change, but among the metal oxides alone it was hardly better than predicting no change. Barriers for electrons failed the same check (1.6 eV off, no better than no change), and oxynitrides, the interface's own dipole and the other properties are unchecked.", "properties": {"barrier for holes": {"bar": "missed, with an error in a change of 0.63 eV, where 0.5 was allowed and predicting no change gives 1.03", "least_change_taken_as_resolved": "0.65 eV"}}, "failed": {"barrier for electrons": "an error in a change of 1.63 eV, against a bar of 0.50 and 1.60 for predicting no change"}}, "known_limit": "Against 12 measured cases on GaN and SiC, ten of this method's conduction edges were within about 0.8 eV, as often high as low. MgO's was about 3 eV too low, and that of an oxide of Al and Ti 1.5 eV too high. So a change in the barrier for electrons between insulators was no better than predicting none.", "caveats": ["By our own rule, a cell is partly crystallised if its cations' strongest Bragg peak is over half a perfect crystal's. Glassy ones have 0.15 to 0.4 of it, and some lie between.", "The hybrid's gaps of these glasses can miss those of real films by about 2 eV either way. Silica's is 9.9 eV against a measured 8.9 (Afanas'ev and Stesmans, 2000), and MgO's barriers on GaN are 2.3 eV for holes and 0.1 for electrons, against a measured 1.2 and 2.8 (Supardan and colleagues, 2019)."], "against_photoemission": "This very pair wasn't compared. In the check's HfO₂ on GaN, the barrier for holes is 0.31 eV above the median of 2 series of measurements (whose values span 1.3 eV). This design may miss by another amount.", "quench_ps": 13.8, "partly_crystallised": false, "strongest_bragg_peak_of_the_cations": 0.228, "barriers_ev": {"electrons": 2.672, "holes": 0.987}, "r2scan_gap_at_one_k_point_ev": 2.31, "largest_force_left_ev_angstrom": 0.085, "structure_from_learned_potential": {"lattice_angstrom": [[9.567, 5.524, 0.0], [-9.567, 5.524, 0.0], [0.0, 0.0, 46.465]], "sites_fractional": [["Ga", 0.9946, 0.4948, 0.6062], ["Ga", 0.1596, 0.8313, 0.6042], ["Ga", 0.9946, 0.9934, 0.6034], ["Ga", 0.1616, 0.3292, 0.6035], ["Ga", 0.3288, 0.6648, 0.6039], ["Ga", 0.3238, 0.1602, 0.6034], ["Ga", 0.4921, 0.4957, 0.6056], ["Ga", 0.6619, 0.8313, 0.5968], ["Ga", 0.4905, 0.0026, 0.6052], ["Ga", 0.6627, 0.3288, 0.602], ["Ga", 0.8312, 0.6633, 0.6023], ["Ga", 0.82, 0.163, 0.6017], ["N", 0.161, 0.6627, 0.5909], ["N", 0.3239, 0.995, 0.5889], ["N", 0.1596, 0.162, 0.5895], ["N", 0.3298, 0.499, 0.5901], ["N", 0.4959, 0.8359, 0.5911], ["N", 0.4944, 0.331, 0.591], ["N", 0.6606, 0.6626, 0.5902], ["N", 0.8293, 0.9987, 0.5898], ["N", 0.6532, 0.1619, 0.5875], ["N", 0.8302, 0.4961, 0.5897], ["N", 0.9945, 0.8291, 0.5889], ["N", 0.9933, 0.3279, 0.5905], ["Ga", 0.1652, 0.666, 0.5487], ["Ga", 0.332, 0.9993, 0.5478], ["Ga", 0.1663, 0.1663, 0.5478], ["Ga", 0.3331, 0.4998, 0.5482], ["Ga", 0.4975, 0.8342, 0.5477], ["Ga", 0.4991, 0.3329, 0.5484], ["Ga", 0.6658, 0.6642, 0.5474], ["Ga", 0.8349, 0.0014, 0.5471], ["Ga", 0.6641, 0.1659, 0.5468], ["Ga", 0.8338, 0.4991, 0.5479], ["Ga", 0.0003, 0.8331, 0.5476], ["Ga", 0.9997, 0.3336, 0.5483], ["N", 0.0, 0.5, 0.5342], ["N", 0.1667, 0.8333, 0.5342], ["N", 0.0, 0.0, 0.5342], ["N", 0.1667, 0.3333, 0.5342], ["N", 0.3333, 0.6667, 0.5342], ["N", 0.3333, 0.1667, 0.5342], ["N", 0.5, 0.5, 0.5342], ["N", 0.6667, 0.8333, 0.5342], ["N", 0.5, 0.0, 0.5342], ["N", 0.6667, 0.3333, 0.5342], ["N", 0.8333, 0.6667, 0.5342], ["N", 0.8333, 0.1667, 0.5342], ["Ga", 0.0, 0.5, 0.492], ["Ga", 0.1667, 0.8333, 0.492], ["Ga", 0.0, 0.0, 0.492], ["Ga", 0.1667, 0.3333, 0.492], ["Ga", 0.3333, 0.6667, 0.492], ["Ga", 0.3333, 0.1667, 0.492], ["Ga", 0.5, 0.5, 0.492], ["Ga", 0.6667, 0.8333, 0.492], ["Ga", 0.5, 0.0, 0.492], ["Ga", 0.6667, 0.3333, 0.492], ["Ga", 0.8333, 0.6667, 0.492], ["Ga", 0.8333, 0.1667, 0.492], ["N", 0.1667, 0.6667, 0.4783], ["N", 0.3333, 1.0, 0.4783], ["N", 0.1667, 0.1667, 0.4783], ["N", 0.3333, 0.5, 0.4783], ["N", 0.5, 0.8333, 0.4783], ["N", 0.5, 0.3333, 0.4783], ["N", 0.6667, 0.6667, 0.4783], ["N", 0.8333, 1.0, 0.4783], ["N", 0.6667, 0.1667, 0.4783], ["N", 0.8333, 0.5, 0.4783], ["N", 0.0, 0.8333, 0.4783], ["N", 1.0, 0.3333, 0.4783], ["Ga", 0.1667, 0.6667, 0.4362], ["Ga", 0.3333, 1.0, 0.4362], ["Ga", 0.1667, 0.1667, 0.4362], ["Ga", 0.3333, 0.5, 0.4362], ["Ga", 0.5, 0.8333, 0.4362], ["Ga", 0.5, 0.3333, 0.4362], ["Ga", 0.6667, 0.6667, 0.4362], ["Ga", 0.8333, 1.0, 0.4362], ["Ga", 0.6667, 0.1667, 0.4362], ["Ga", 0.8333, 0.5, 0.4362], ["Ga", 0.0, 0.8333, 0.4362], ["Ga", 1.0, 0.3333, 0.4362], ["N", 0.0, 0.5, 0.4224], ["N", 0.1667, 0.8333, 0.4224], ["N", 0.0, 0.0, 0.4224], ["N", 0.1667, 0.3333, 0.4224], ["N", 0.3333, 0.6667, 0.4224], ["N", 0.3333, 0.1667, 0.4224], ["N", 0.5, 0.5, 0.4224], ["N", 0.6667, 0.8333, 0.4224], ["N", 0.5, 0.0, 0.4224], ["N", 0.6667, 0.3333, 0.4224], ["N", 0.8333, 0.6667, 0.4224], ["N", 0.8333, 0.1667, 0.4224], ["Ga", 0.0, 0.5, 0.3803], ["Ga", 0.1667, 0.8333, 0.3803], ["Ga", 0.0, 0.0, 0.3803], ["Ga", 0.1667, 0.3333, 0.3803], ["Ga", 0.3333, 0.6667, 0.3803], ["Ga", 0.3333, 0.1667, 0.3803], ["Ga", 0.5, 0.5, 0.3803], ["Ga", 0.6667, 0.8333, 0.3803], ["Ga", 0.5, 0.0, 0.3803], ["Ga", 0.6667, 0.3333, 0.3803], ["Ga", 0.8333, 0.6667, 0.3803], ["Ga", 0.8333, 0.1667, 0.3803], ["N", 0.1667, 0.6667, 0.3665], ["N", 0.3333, 1.0, 0.3665], ["N", 0.1667, 0.1667, 0.3665], ["N", 0.3333, 0.5, 0.3665], ["N", 0.5, 0.8333, 0.3665], ["N", 0.5, 0.3333, 0.3665], ["N", 0.6667, 0.6667, 0.3665], ["N", 0.8333, 1.0, 0.3665], ["N", 0.6667, 0.1667, 0.3665], ["N", 0.8333, 0.5, 0.3665], ["N", 0.0, 0.8333, 0.3665], ["N", 1.0, 0.3333, 0.3665], ["H", 0.3333, 1.0, 0.3445], ["H", 0.1667, 0.1667, 0.3445], ["H", 0.3333, 0.5, 0.3445], ["H", 0.5, 0.8333, 0.3445], ["H", 0.6667, 0.6667, 0.3445], ["H", 0.6667, 0.1667, 0.3445], ["H", 0.8333, 0.5, 0.3445], ["H", 0.0, 0.8333, 0.3445], ["H", 1.0, 0.3333, 0.3445], ["Ga", 0.0078, 0.5048, 0.9978], ["Ga", 0.1703, 0.8329, 0.0004], ["Ga", 0.0002, 0.0039, 0.0013], ["Ga", 0.1665, 0.3338, 0.9986], ["Ga", 0.3422, 0.6735, 0.9986], ["Ga", 0.3303, 0.1647, 0.9996], ["Ga", 0.5006, 0.4994, 0.0066], ["Ga", 0.6669, 0.8367, 0.0025], ["Ga", 0.4996, 0.0034, 0.9994], ["Ga", 0.6813, 0.3336, 0.9979], ["Ga", 0.8335, 0.6657, 0.0017], ["Ga", 0.8305, 0.1651, 0.9986], ["N", 0.1745, 0.669, 0.0136], ["N", 0.3325, 0.0012, 0.0145], ["N", 0.1673, 0.1693, 0.0146], ["N", 0.334, 0.5021, 0.0132], ["N", 0.5014, 0.8383, 0.0147], ["N", 0.507, 0.3331, 0.0112], ["N", 0.6655, 0.6679, 0.0149], ["N", 0.834, 0.0026, 0.0142], ["N", 0.6671, 0.1654, 0.0141], ["N", 0.8402, 0.5023, 0.0137], ["N", 0.0031, 0.8366, 0.0138], ["N", 0.9989, 0.3331, 0.0122], ["Ga", 0.1676, 0.6669, 0.0555], ["Ga", 0.3333, 0.9997, 0.0558], ["Ga", 0.1669, 0.1672, 0.056], ["Ga", 0.3313, 0.5004, 0.0561], ["Ga", 0.4992, 0.8342, 0.056], ["Ga", 0.5013, 0.3311, 0.0557], ["Ga", 0.668, 0.6682, 0.0571], ["Ga", 0.834, 0.0016, 0.0562], ["Ga", 0.6668, 0.166, 0.0555], ["Ga", 0.8349, 0.4997, 0.0555], ["Ga", 0.0015, 0.8345, 0.0558], ["Ga", 0.9994, 0.3333, 0.0547], ["N", 0.0, 0.5, 0.0697], ["N", 0.1667, 0.8333, 0.0697], ["N", 0.0, 0.0, 0.0697], ["N", 0.1667, 0.3333, 0.0697], ["N", 0.3333, 0.6667, 0.0697], ["N", 0.3333, 0.1667, 0.0697], ["N", 0.5, 0.5, 0.0697], ["N", 0.6667, 0.8333, 0.0697], ["N", 0.5, 0.0, 0.0697], ["N", 0.6667, 0.3333, 0.0697], ["N", 0.8333, 0.6667, 0.0697], ["N", 0.8333, 0.1667, 0.0697], ["Ga", 0.0, 0.5, 0.1118], ["Ga", 0.1667, 0.8333, 0.1118], ["Ga", 0.0, 0.0, 0.1118], ["Ga", 0.1667, 0.3333, 0.1118], ["Ga", 0.3333, 0.6667, 0.1118], ["Ga", 0.3333, 0.1667, 0.1118], ["Ga", 0.5, 0.5, 0.1118], ["Ga", 0.6667, 0.8333, 0.1118], ["Ga", 0.5, 0.0, 0.1118], ["Ga", 0.6667, 0.3333, 0.1118], ["Ga", 0.8333, 0.6667, 0.1118], ["Ga", 0.8333, 0.1667, 0.1118], ["N", 0.1667, 0.6667, 0.1256], ["N", 0.3333, 1.0, 0.1256], ["N", 0.1667, 0.1667, 0.1256], ["N", 0.3333, 0.5, 0.1256], ["N", 0.5, 0.8333, 0.1256], ["N", 0.5, 0.3333, 0.1256], ["N", 0.6667, 0.6667, 0.1256], ["N", 0.8333, 1.0, 0.1256], ["N", 0.6667, 0.1667, 0.1256], ["N", 0.8333, 0.5, 0.1256], ["N", 0.0, 0.8333, 0.1256], ["N", 1.0, 0.3333, 0.1256], ["Ga", 0.1667, 0.6667, 0.1677], ["Ga", 0.3333, 1.0, 0.1677], ["Ga", 0.1667, 0.1667, 0.1677], ["Ga", 0.3333, 0.5, 0.1677], ["Ga", 0.5, 0.8333, 0.1677], ["Ga", 0.5, 0.3333, 0.1677], ["Ga", 0.6667, 0.6667, 0.1677], ["Ga", 0.8333, 1.0, 0.1677], ["Ga", 0.6667, 0.1667, 0.1677], ["Ga", 0.8333, 0.5, 0.1677], ["Ga", 0.0, 0.8333, 0.1677], ["Ga", 1.0, 0.3333, 0.1677], ["N", 0.0, 0.5, 0.1815], ["N", 0.1667, 0.8333, 0.1815], ["N", 0.0, 0.0, 0.1815], ["N", 0.1667, 0.3333, 0.1815], ["N", 0.3333, 0.6667, 0.1815], ["N", 0.3333, 0.1667, 0.1815], ["N", 0.5, 0.5, 0.1815], ["N", 0.6667, 0.8333, 0.1815], ["N", 0.5, 0.0, 0.1815], ["N", 0.6667, 0.3333, 0.1815], ["N", 0.8333, 0.6667, 0.1815], ["N", 0.8333, 0.1667, 0.1815], ["Ga", 0.0, 0.5, 0.2236], ["Ga", 0.1667, 0.8333, 0.2236], ["Ga", 0.0, 0.0, 0.2236], ["Ga", 0.1667, 0.3333, 0.2236], ["Ga", 0.3333, 0.6667, 0.2236], ["Ga", 0.3333, 0.1667, 0.2236], ["Ga", 0.5, 0.5, 0.2236], ["Ga", 0.6667, 0.8333, 0.2236], ["Ga", 0.5, 0.0, 0.2236], ["Ga", 0.6667, 0.3333, 0.2236], ["Ga", 0.8333, 0.6667, 0.2236], ["Ga", 0.8333, 0.1667, 0.2236], ["N", 0.1667, 0.6667, 0.2374], ["N", 0.3333, 1.0, 0.2374], ["N", 0.1667, 0.1667, 0.2374], ["N", 0.3333, 0.5, 0.2374], ["N", 0.5, 0.8333, 0.2374], ["N", 0.5, 0.3333, 0.2374], ["N", 0.6667, 0.6667, 0.2374], ["N", 0.8333, 1.0, 0.2374], ["N", 0.6667, 0.1667, 0.2374], ["N", 0.8333, 0.5, 0.2374], ["N", 0.0, 0.8333, 0.2374], ["N", 1.0, 0.3333, 0.2374], ["H", 0.3333, 1.0, 0.2593], ["H", 0.1667, 0.1667, 0.2593], ["H", 0.3333, 0.5, 0.2593], ["H", 0.5, 0.8333, 0.2593], ["H", 0.6667, 0.6667, 0.2593], ["H", 0.6667, 0.1667, 0.2593], ["H", 0.8333, 0.5, 0.2593], ["H", 0.0, 0.8333, 0.2593], ["H", 1.0, 0.3333, 0.2593], ["O", 0.7847, 0.247, 0.6801], ["O", 0.3728, 0.7947, 0.7455], ["O", 0.772, 0.324, 0.863], ["O", 0.4546, 0.2606, 0.8034], ["O", 0.3021, 0.2854, 0.9024], ["O", 0.9885, 0.5358, 0.8704], ["B", 0.9655, 0.016, 0.7481], ["O", 0.9896, 0.6916, 0.9126], ["O", 0.8615, 0.3198, 0.9194], ["O", 0.979, 0.0019, 0.9605], ["B", 0.0137, 0.7976, 0.8184], ["O", 0.1466, 0.9901, 0.9188], ["Hf", 0.8811, 0.7339, 0.8789], ["O", 0.2399, 0.3206, 0.6956], ["O", 0.9878, 0.3268, 0.7753], ["Hf", 0.2386, 0.3119, 0.7402], ["B", 0.8257, 0.1493, 0.6899], ["O", 0.3394, 0.6713, 0.6436], ["B", 0.5257, 0.7812, 0.9482], ["Hf", 0.0711, 0.3068, 0.8176], ["Hf", 0.7901, 0.9796, 0.927], ["O", 0.4299, 0.9971, 0.6432], ["O", 0.2943, 0.7663, 0.8532], ["O", 0.8248, 0.6566, 0.6417], ["O", 0.0728, 0.3245, 0.8656], ["O", 0.7386, 0.1305, 0.6373], ["O", 0.4976, 0.4998, 0.6455], ["O", 0.9503, 0.3647, 0.7283], ["O", 0.9472, 0.8872, 0.7442], ["Hf", 0.1091, 0.1451, 0.6704], ["O", 0.7492, 0.3371, 0.9615], ["O", 0.0664, 0.5322, 0.9604], ["O", 0.1352, 0.8136, 0.6438], ["O", 0.1592, 0.822, 0.9596], ["O", 0.2718, 0.3683, 0.8357], ["O", 0.3225, 0.1873, 0.7386], ["Hf", 0.4119, 0.7675, 0.8852], ["O", 0.6689, 0.846, 0.8035], ["B", 0.8479, 0.4635, 0.8686], ["Hf", 0.2447, 0.7538, 0.6712], ["O", 0.2966, 0.1395, 0.961], ["O", 0.9395, 0.1556, 0.6783], ["O", 0.477, 0.0139, 0.9611], ["B", 0.0522, 0.4037, 0.7503], ["O", 0.9895, 0.9739, 0.6424], ["Hf", 0.3231, 0.4992, 0.6697], ["O", 0.4641, 0.0429, 0.7415], ["O", 0.0287, 0.794, 0.8486], ["O", 0.8752, 0.0166, 0.7698], ["Hf", 0.3956, 0.411, 0.7994], ["Hf", 0.2722, 0.4215, 0.8773], ["O", 0.4325, 0.1612, 0.9061], ["B", 0.7019, 0.45, 0.7729], ["Hf", 0.9829, 0.8253, 0.9424], ["Hf", 0.5879, 0.5997, 0.7247], ["O", 0.1942, 0.2804, 0.7855], ["O", 0.8268, 0.68, 0.9636], ["B", 0.8048, 0.2727, 0.9461], ["O", 0.6283, 0.3245, 0.7561], ["B", 0.3947, 0.9055, 0.7294], ["O", 0.4548, 0.1489, 0.6816], ["O", 0.4589, 0.6145, 0.6993], ["Hf", 0.5826, 0.6977, 0.8375], ["Hf", 0.9678, 0.4695, 0.687], ["O", 0.7242, 0.5798, 0.7622], ["Hf", 0.3349, 0.0072, 0.9347], ["Hf", 0.8816, 0.2309, 0.8839], ["Hf", 0.5216, 0.1332, 0.7845], ["Hf", 0.491, 0.2299, 0.72], ["Hf", 0.667, 0.024, 0.824], ["O", 0.1863, 0.5574, 0.6863], ["O", 0.446, 0.6078, 0.8704], ["O", 0.352, 0.8848, 0.7015], ["O", 0.5401, 0.4189, 0.7033], ["O", 0.8693, 0.1573, 0.833], ["O", 0.7935, 0.4691, 0.6927], ["O", 0.6781, 0.3165, 0.6426], ["O", 0.586, 0.1539, 0.8273], ["O", 0.7034, 0.1309, 0.7806], ["O", 0.4348, 0.4631, 0.7556], ["B", 0.7321, 0.2324, 0.6522], ["O", 0.9797, 0.145, 0.9122], ["O", 0.1126, 0.4959, 0.8178], ["O", 0.3977, 0.697, 0.9598], ["O", 0.8498, 0.8402, 0.9124], ["O", 0.1815, 0.3194, 0.9605], ["O", 0.4693, 0.3165, 0.8672], ["O", 0.5546, 0.813, 0.9196], ["O", 0.6247, 0.7636, 0.7509], ["O", 0.0889, 0.9815, 0.6915], ["O", 0.0338, 0.142, 0.7346], ["O", 0.1878, 0.468, 0.7453], ["Hf", 0.7997, 0.795, 0.7748], ["O", 0.7385, 0.4332, 0.7997], ["Hf", 0.1478, 0.1657, 0.9351], ["O", 0.5748, 0.5173, 0.8248], ["Hf", 0.1354, 0.6426, 0.9263], ["O", 0.1875, 0.3245, 0.6422], ["O", 0.5649, 0.8708, 0.8531], ["O", 0.3069, 0.829, 0.9131], ["O", 0.4762, 0.9312, 0.7968], ["O", 0.9234, 0.8317, 0.8073], ["Hf", 0.9705, 0.8043, 0.6724], ["B", 0.4066, 0.2504, 0.8917], ["B", 0.3987, 0.0931, 0.6558], ["O", 0.7306, 0.0451, 0.8937], ["O", 0.9807, 0.4687, 0.6447], ["O", 0.237, 0.5675, 0.9004], ["O", 0.7553, 0.6888, 0.6933], ["O", 0.0486, 0.6865, 0.6897], ["O", 0.8085, 0.1531, 0.9575], ["Hf", 0.4779, 0.7719, 0.7768], ["O", 0.6548, 0.8481, 0.9629], ["O", 0.311, 0.1357, 0.6432], ["Hf", 0.8399, 0.1635, 0.751], ["O", 0.4182, 0.6136, 0.8035], ["Hf", 0.6764, 0.5089, 0.6688], ["Hf", 0.1163, 0.6523, 0.8372], ["Hf", 0.6151, 0.3533, 0.8367], ["O", 0.7685, 0.5287, 0.8667], ["O", 0.7601, 0.7746, 0.8569], ["O", 0.0846, 0.7478, 0.8036], ["O", 0.7555, 0.0764, 0.7134]]}, "structure_after_r2scan": {"lattice_angstrom": [[9.567, 5.524, 0.0], [-9.567, 5.524, 0.0], [0.0, 0.0, 46.465]], "sites_fractional": [["Ga", 0.9983, 0.4966, 0.6067], ["Ga", 0.1626, 0.8322, 0.6046], ["Ga", 0.9982, 0.9954, 0.604], ["Ga", 0.1656, 0.3314, 0.6041], ["Ga", 0.3317, 0.6661, 0.6043], ["Ga", 0.3272, 0.1618, 0.6041], ["Ga", 0.4964, 0.4974, 0.606], ["Ga", 0.6641, 0.8326, 0.5975], ["Ga", 0.4924, 0.0033, 0.6053], ["Ga", 0.6667, 0.3303, 0.6028], ["Ga", 0.8347, 0.6655, 0.6028], ["Ga", 0.8241, 0.1647, 0.6019], ["N", 0.1641, 0.6642, 0.591], ["N", 0.3265, 0.9967, 0.5892], ["N", 0.1632, 0.1639, 0.5899], ["N", 0.3337, 0.5008, 0.5904], ["N", 0.4983, 0.8375, 0.591], ["N", 0.498, 0.332, 0.5914], ["N", 0.6639, 0.6645, 0.5903], ["N", 0.8321, 0.9997, 0.5902], ["N", 0.6563, 0.163, 0.588], ["N", 0.8332, 0.4976, 0.5901], ["N", 0.9978, 0.8312, 0.5892], ["N", 0.997, 0.3299, 0.5907], ["Ga", 0.1655, 0.6661, 0.5489], ["Ga", 0.3321, 0.9995, 0.548], ["Ga", 0.1667, 0.1666, 0.5482], ["Ga", 0.3336, 0.5, 0.5485], ["Ga", 0.4979, 0.8345, 0.5478], ["Ga", 0.4996, 0.3329, 0.5488], ["Ga", 0.6661, 0.6644, 0.5476], ["Ga", 0.8352, 0.0015, 0.5474], ["Ga", 0.6643, 0.1661, 0.5472], ["Ga", 0.8342, 0.4993, 0.5483], ["Ga", 0.0007, 0.8334, 0.5479], ["Ga", 0.0005, 0.3341, 0.5486], ["N", 0.0, 0.5, 0.5342], ["N", 0.1667, 0.8333, 0.5342], ["N", 0.0, 0.0, 0.5342], ["N", 0.1667, 0.3333, 0.5342], ["N", 0.3333, 0.6667, 0.5342], ["N", 0.3333, 0.1667, 0.5342], ["N", 0.5, 0.5, 0.5342], ["N", 0.6667, 0.8333, 0.5342], ["N", 0.5, 0.0, 0.5342], ["N", 0.6667, 0.3333, 0.5342], ["N", 0.8333, 0.6667, 0.5342], ["N", 0.8333, 0.1667, 0.5342], ["Ga", 0.0, 0.5, 0.492], ["Ga", 0.1667, 0.8333, 0.492], ["Ga", 0.0, 0.0, 0.492], ["Ga", 0.1667, 0.3333, 0.492], ["Ga", 0.3333, 0.6667, 0.492], ["Ga", 0.3333, 0.1667, 0.492], ["Ga", 0.5, 0.5, 0.492], ["Ga", 0.6667, 0.8333, 0.492], ["Ga", 0.5, 0.0, 0.492], ["Ga", 0.6667, 0.3333, 0.492], ["Ga", 0.8333, 0.6667, 0.492], ["Ga", 0.8333, 0.1667, 0.492], ["N", 0.1667, 0.6667, 0.4783], ["N", 0.3333, 1.0, 0.4783], ["N", 0.1667, 0.1667, 0.4783], ["N", 0.3333, 0.5, 0.4783], ["N", 0.5, 0.8333, 0.4783], ["N", 0.5, 0.3333, 0.4783], ["N", 0.6667, 0.6667, 0.4783], ["N", 0.8333, 1.0, 0.4783], ["N", 0.6667, 0.1667, 0.4783], ["N", 0.8333, 0.5, 0.4783], ["N", 0.0, 0.8333, 0.4783], ["N", 1.0, 0.3333, 0.4783], ["Ga", 0.1667, 0.6667, 0.4362], ["Ga", 0.3333, 1.0, 0.4362], ["Ga", 0.1667, 0.1667, 0.4362], ["Ga", 0.3333, 0.5, 0.4362], ["Ga", 0.5, 0.8333, 0.4362], ["Ga", 0.5, 0.3333, 0.4362], ["Ga", 0.6667, 0.6667, 0.4362], ["Ga", 0.8333, 1.0, 0.4362], ["Ga", 0.6667, 0.1667, 0.4362], ["Ga", 0.8333, 0.5, 0.4362], ["Ga", 0.0, 0.8333, 0.4362], ["Ga", 1.0, 0.3333, 0.4362], ["N", 0.0, 0.5, 0.4224], ["N", 0.1667, 0.8333, 0.4224], ["N", 0.0, 0.0, 0.4224], ["N", 0.1667, 0.3333, 0.4224], ["N", 0.3333, 0.6667, 0.4224], ["N", 0.3333, 0.1667, 0.4224], ["N", 0.5, 0.5, 0.4224], ["N", 0.6667, 0.8333, 0.4224], ["N", 0.5, 0.0, 0.4224], ["N", 0.6667, 0.3333, 0.4224], ["N", 0.8333, 0.6667, 0.4224], ["N", 0.8333, 0.1667, 0.4224], ["Ga", 0.0, 0.5, 0.3803], ["Ga", 0.1667, 0.8333, 0.3803], ["Ga", 0.0, 0.0, 0.3803], ["Ga", 0.1667, 0.3333, 0.3803], ["Ga", 0.3333, 0.6667, 0.3803], ["Ga", 0.3333, 0.1667, 0.3803], ["Ga", 0.5, 0.5, 0.3803], ["Ga", 0.6667, 0.8333, 0.3803], ["Ga", 0.5, 0.0, 0.3803], ["Ga", 0.6667, 0.3333, 0.3803], ["Ga", 0.8333, 0.6667, 0.3803], ["Ga", 0.8333, 0.1667, 0.3803], ["N", 0.1667, 0.6667, 0.3665], ["N", 0.3333, 1.0, 0.3665], ["N", 0.1667, 0.1667, 0.3665], ["N", 0.3333, 0.5, 0.3665], ["N", 0.5, 0.8333, 0.3665], ["N", 0.5, 0.3333, 0.3665], ["N", 0.6667, 0.6667, 0.3665], ["N", 0.8333, 1.0, 0.3665], ["N", 0.6667, 0.1667, 0.3665], ["N", 0.8333, 0.5, 0.3665], ["N", 0.0, 0.8333, 0.3665], ["N", 1.0, 0.3333, 0.3665], ["H", 0.3333, 1.0, 0.3445], ["H", 0.1667, 0.1667, 0.3445], ["H", 0.3333, 0.5, 0.3445], ["H", 0.5, 0.8333, 0.3445], ["H", 0.6667, 0.6667, 0.3445], ["H", 0.6667, 0.1667, 0.3445], ["H", 0.8333, 0.5, 0.3445], ["H", 0.0, 0.8333, 0.3445], ["H", 1.0, 0.3333, 0.3445], ["Ga", 0.0114, 0.507, 0.9975], ["Ga", 0.1699, 0.8345, 0.0021], ["Ga", 0.001, 0.002, 0.0012], ["Ga", 0.1677, 0.3316, 0.9982], ["Ga", 0.3445, 0.6723, 0.9984], ["Ga", 0.3318, 0.1626, 0.9984], ["Ga", 0.5015, 0.4997, 0.0056], ["Ga", 0.6686, 0.8373, 0.0028], ["Ga", 0.4982, 0.0005, 0.9991], ["Ga", 0.6863, 0.3354, 0.997], ["Ga", 0.8324, 0.6645, 0.0025], ["Ga", 0.8332, 0.166, 0.9982], ["N", 0.1773, 0.6701, 0.0137], ["N", 0.335, 0.0026, 0.0148], ["N", 0.1695, 0.1674, 0.0141], ["N", 0.3338, 0.4997, 0.0133], ["N", 0.5028, 0.8379, 0.0149], ["N", 0.5091, 0.3332, 0.0102], ["N", 0.6652, 0.6678, 0.0152], ["N", 0.8362, 0.0042, 0.0142], ["N", 0.6681, 0.165, 0.0131], ["N", 0.8423, 0.5019, 0.0138], ["N", 0.0006, 0.8348, 0.0148], ["N", 0.001, 0.3339, 0.0119], ["Ga", 0.168, 0.6667, 0.0554], ["Ga", 0.3339, 0.0004, 0.0559], ["Ga", 0.1672, 0.1669, 0.0556], ["Ga", 0.3313, 0.5, 0.0559], ["Ga", 0.4991, 0.8342, 0.056], ["Ga", 0.5014, 0.331, 0.0552], ["Ga", 0.6673, 0.6679, 0.0571], ["Ga", 0.8343, 0.0019, 0.056], ["Ga", 0.6667, 0.1657, 0.055], ["Ga", 0.8351, 0.4994, 0.0555], ["Ga", 0.0007, 0.8342, 0.0563], ["Ga", 0.9997, 0.3334, 0.0545], ["N", 0.0, 0.5, 0.0697], ["N", 0.1667, 0.8333, 0.0697], ["N", 0.0, 0.0, 0.0697], ["N", 0.1667, 0.3333, 0.0697], ["N", 0.3333, 0.6667, 0.0697], ["N", 0.3333, 0.1667, 0.0697], ["N", 0.5, 0.5, 0.0697], ["N", 0.6667, 0.8333, 0.0697], ["N", 0.5, 0.0, 0.0697], ["N", 0.6667, 0.3333, 0.0697], ["N", 0.8333, 0.6667, 0.0697], ["N", 0.8333, 0.1667, 0.0697], ["Ga", 0.0, 0.5, 0.1118], ["Ga", 0.1667, 0.8333, 0.1118], ["Ga", 0.0, 0.0, 0.1118], ["Ga", 0.1667, 0.3333, 0.1118], ["Ga", 0.3333, 0.6667, 0.1118], ["Ga", 0.3333, 0.1667, 0.1118], ["Ga", 0.5, 0.5, 0.1118], ["Ga", 0.6667, 0.8333, 0.1118], ["Ga", 0.5, 0.0, 0.1118], ["Ga", 0.6667, 0.3333, 0.1118], ["Ga", 0.8333, 0.6667, 0.1118], ["Ga", 0.8333, 0.1667, 0.1118], ["N", 0.1667, 0.6667, 0.1256], ["N", 0.3333, 1.0, 0.1256], ["N", 0.1667, 0.1667, 0.1256], ["N", 0.3333, 0.5, 0.1256], ["N", 0.5, 0.8333, 0.1256], ["N", 0.5, 0.3333, 0.1256], ["N", 0.6667, 0.6667, 0.1256], ["N", 0.8333, 1.0, 0.1256], ["N", 0.6667, 0.1667, 0.1256], ["N", 0.8333, 0.5, 0.1256], ["N", 0.0, 0.8333, 0.1256], ["N", 1.0, 0.3333, 0.1256], ["Ga", 0.1667, 0.6667, 0.1677], ["Ga", 0.3333, 1.0, 0.1677], ["Ga", 0.1667, 0.1667, 0.1677], ["Ga", 0.3333, 0.5, 0.1677], ["Ga", 0.5, 0.8333, 0.1677], ["Ga", 0.5, 0.3333, 0.1677], ["Ga", 0.6667, 0.6667, 0.1677], ["Ga", 0.8333, 1.0, 0.1677], ["Ga", 0.6667, 0.1667, 0.1677], ["Ga", 0.8333, 0.5, 0.1677], ["Ga", 0.0, 0.8333, 0.1677], ["Ga", 1.0, 0.3333, 0.1677], ["N", 0.0, 0.5, 0.1815], ["N", 0.1667, 0.8333, 0.1815], ["N", 0.0, 0.0, 0.1815], ["N", 0.1667, 0.3333, 0.1815], ["N", 0.3333, 0.6667, 0.1815], ["N", 0.3333, 0.1667, 0.1815], ["N", 0.5, 0.5, 0.1815], ["N", 0.6667, 0.8333, 0.1815], ["N", 0.5, 0.0, 0.1815], ["N", 0.6667, 0.3333, 0.1815], ["N", 0.8333, 0.6667, 0.1815], ["N", 0.8333, 0.1667, 0.1815], ["Ga", 0.0, 0.5, 0.2236], ["Ga", 0.1667, 0.8333, 0.2236], ["Ga", 0.0, 0.0, 0.2236], ["Ga", 0.1667, 0.3333, 0.2236], ["Ga", 0.3333, 0.6667, 0.2236], ["Ga", 0.3333, 0.1667, 0.2236], ["Ga", 0.5, 0.5, 0.2236], ["Ga", 0.6667, 0.8333, 0.2236], ["Ga", 0.5, 0.0, 0.2236], ["Ga", 0.6667, 0.3333, 0.2236], ["Ga", 0.8333, 0.6667, 0.2236], ["Ga", 0.8333, 0.1667, 0.2236], ["N", 0.1667, 0.6667, 0.2374], ["N", 0.3333, 1.0, 0.2374], ["N", 0.1667, 0.1667, 0.2374], ["N", 0.3333, 0.5, 0.2374], ["N", 0.5, 0.8333, 0.2374], ["N", 0.5, 0.3333, 0.2374], ["N", 0.6667, 0.6667, 0.2374], ["N", 0.8333, 1.0, 0.2374], ["N", 0.6667, 0.1667, 0.2374], ["N", 0.8333, 0.5, 0.2374], ["N", 0.0, 0.8333, 0.2374], ["N", 1.0, 0.3333, 0.2374], ["H", 0.3333, 1.0, 0.2593], ["H", 0.1667, 0.1667, 0.2593], ["H", 0.3333, 0.5, 0.2593], ["H", 0.5, 0.8333, 0.2593], ["H", 0.6667, 0.6667, 0.2593], ["H", 0.6667, 0.1667, 0.2593], ["H", 0.8333, 0.5, 0.2593], ["H", 0.0, 0.8333, 0.2593], ["H", 1.0, 0.3333, 0.2593], ["O", 0.7978, 0.2557, 0.6813], ["O", 0.3981, 0.8055, 0.7464], ["O", 0.7842, 0.3288, 0.8659], ["O", 0.4719, 0.2646, 0.8044], ["O", 0.3067, 0.2665, 0.9032], ["O", 0.0064, 0.53, 0.8737], ["B", 0.9842, 0.0252, 0.7495], ["O", 0.9742, 0.6759, 0.9135], ["O", 0.907, 0.3486, 0.9204], ["O", 0.9801, 0.9959, 0.9608], ["B", 0.0402, 0.8086, 0.8193], ["O", 0.1358, 0.9719, 0.9177], ["Hf", 0.8986, 0.7492, 0.8791], ["O", 0.2546, 0.3285, 0.6957], ["O", 0.007, 0.3377, 0.7766], ["Hf", 0.2562, 0.3226, 0.7404], ["B", 0.8396, 0.159, 0.6914], ["O", 0.3503, 0.6776, 0.6436], ["B", 0.536, 0.7841, 0.9491], ["Hf", 0.0879, 0.3049, 0.8183], ["Hf", 0.7949, 0.9829, 0.9268], ["O", 0.4399, 0.0027, 0.6438], ["O", 0.3048, 0.7617, 0.855], ["O", 0.8359, 0.6628, 0.642], ["O", 0.093, 0.3085, 0.8654], ["O", 0.7552, 0.1424, 0.6382], ["O", 0.5096, 0.5055, 0.6458], ["O", 0.9687, 0.3766, 0.7297], ["O", 0.9651, 0.8959, 0.7457], ["Hf", 0.1211, 0.1512, 0.6712], ["O", 0.7687, 0.3458, 0.9611], ["O", 0.0756, 0.5436, 0.9604], ["O", 0.147, 0.8194, 0.6441], ["O", 0.1517, 0.8386, 0.963], ["O", 0.2909, 0.3688, 0.8348], ["O", 0.3407, 0.1986, 0.7387], ["Hf", 0.4073, 0.7457, 0.8882], ["O", 0.6867, 0.8529, 0.8053], ["B", 0.8635, 0.468, 0.8702], ["Hf", 0.2606, 0.764, 0.672], ["O", 0.3017, 0.1324, 0.9596], ["O", 0.9531, 0.1645, 0.6798], ["O", 0.466, 0.9904, 0.9608], ["B", 0.0707, 0.4149, 0.7515], ["O", 0.9993, 0.9809, 0.643], ["Hf", 0.3374, 0.5063, 0.6702], ["O", 0.4797, 0.0508, 0.7431], ["O", 0.0496, 0.7991, 0.8498], ["O", 0.8963, 0.0273, 0.7717], ["Hf", 0.4157, 0.4153, 0.7991], ["Hf", 0.2937, 0.4081, 0.8768], ["O", 0.4217, 0.128, 0.9045], ["B", 0.7206, 0.456, 0.7743], ["Hf", 0.9743, 0.8113, 0.9435], ["Hf", 0.6072, 0.6106, 0.7249], ["O", 0.2131, 0.2866, 0.7853], ["O", 0.815, 0.6688, 0.9644], ["B", 0.8314, 0.2876, 0.9459], ["O", 0.6464, 0.3329, 0.7569], ["B", 0.4135, 0.9145, 0.7306], ["O", 0.4681, 0.1578, 0.682], ["O", 0.4764, 0.6215, 0.6994], ["Hf", 0.5911, 0.6976, 0.8389], ["Hf", 0.9856, 0.479, 0.6879], ["O", 0.7451, 0.588, 0.765], ["Hf", 0.319, 0.9761, 0.9344], ["Hf", 0.9021, 0.2333, 0.883], ["Hf", 0.5434, 0.1401, 0.786], ["Hf", 0.508, 0.2364, 0.7208], ["Hf", 0.674, 0.0215, 0.8276], ["O", 0.2036, 0.5674, 0.6871], ["O", 0.4622, 0.6021, 0.8728], ["O", 0.3681, 0.8933, 0.7028], ["O", 0.5601, 0.4272, 0.7044], ["O", 0.8785, 0.1615, 0.8359], ["O", 0.8131, 0.4818, 0.693], ["O", 0.6915, 0.3257, 0.6435], ["O", 0.6006, 0.1575, 0.8292], ["O", 0.7232, 0.1374, 0.7824], ["O", 0.4533, 0.4727, 0.7557], ["B", 0.7476, 0.2427, 0.6532], ["O", 0.986, 0.141, 0.9118], ["O", 0.1279, 0.4929, 0.821], ["O", 0.4162, 0.6865, 0.9614], ["O", 0.8471, 0.839, 0.9127], ["O", 0.1793, 0.3091, 0.9603], ["O", 0.4819, 0.3136, 0.8698], ["O", 0.5588, 0.8206, 0.9204], ["O", 0.6484, 0.7718, 0.7522], ["O", 0.1034, 0.9881, 0.6919], ["O", 0.0515, 0.1503, 0.7356], ["O", 0.2065, 0.4785, 0.7464], ["Hf", 0.8219, 0.8045, 0.7772], ["O", 0.7533, 0.4324, 0.8013], ["Hf", 0.1516, 0.155, 0.9353], ["O", 0.5864, 0.517, 0.8269], ["Hf", 0.0961, 0.5841, 0.9201], ["O", 0.1986, 0.3304, 0.6425], ["O", 0.5705, 0.8638, 0.8558], ["O", 0.2755, 0.7842, 0.9148], ["O", 0.4959, 0.9364, 0.7986], ["O", 0.9592, 0.854, 0.8079], ["Hf", 0.9827, 0.8103, 0.6731], ["B", 0.4091, 0.2306, 0.8924], ["B", 0.41, 0.1001, 0.6565], ["O", 0.7399, 0.0586, 0.8942], ["O", 0.9944, 0.4763, 0.6454], ["O", 0.2417, 0.541, 0.8996], ["O", 0.7715, 0.6965, 0.6937], ["O", 0.0661, 0.6961, 0.6905], ["O", 0.8237, 0.1623, 0.9566], ["Hf", 0.5008, 0.7794, 0.7777], ["O", 0.666, 0.858, 0.9633], ["O", 0.3214, 0.142, 0.6439], ["Hf", 0.8599, 0.1735, 0.7528], ["O", 0.4371, 0.6194, 0.8043], ["Hf", 0.69, 0.5124, 0.6692], ["Hf", 0.1297, 0.6522, 0.8383], ["Hf", 0.6302, 0.3575, 0.8384], ["O", 0.7953, 0.5416, 0.8658], ["O", 0.7763, 0.7776, 0.8552], ["O", 0.1074, 0.7532, 0.8048], ["O", 0.7713, 0.0882, 0.7154]]}, "definitions": "The barrier for holes is the channel's valence edge less the insulator's, and that for electrons is the insulator's conduction edge less the channel's. By our own rule, the glass's valence edge passes over one filled level for every 20 anions, which in oxides usually puts it 0.2 to 0.7 eV under the highest, and with nitrogen can put it further. Its conduction edge passes over up to as many empty levels that are spread over fewer than ten atoms.", "run_times": ["r²SCAN and HSE06 on the channel's crystal (4 atoms): 11 s on 16 vCPUs (Intel Xeon).", "melt, quench and vibrations of the glass with PET-MAD, 6 runs (114 atoms): 2,538 to 2,713 s each on 4 vCPUs (AMD EPYC).", "r²SCAN relaxation of the glass in the DFT code, 6 runs (114 atoms): 170 to 969 s each on 16 vCPUs (AMD EPYC, Intel Xeon).", "levels of the glass in the DFT code, once with HSE06 and twice with dielectric-dependent PBE0, 6 runs (114 atoms): 505 to 909 s each on 16 vCPUs (AMD EPYC, Intel Xeon).", "melt and quench of the insulator on the channel with PET-MAD, 10 runs (291 atoms): 1,188 to 1,873 s each on 16 vCPUs (AMD EPYC).", "r²SCAN relaxation of the stack in the DFT code, 10 runs (381 atoms): 717 to 1,431 s each on 16 vCPUs (Intel Xeon)."]}